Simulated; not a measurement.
{"formula": "Ga3SiCN3", "space_group": "Pm", "property": "large polarons", "method": {"name": "r²SCAN, by Fröhlich's model and Feynman's solution of it, from the band masses, the Born charges and the vibrations at Γ", "program": "dft", "known_error": "In our tests on six simple semiconductors and halides, the electrons' coupling lay within 20% of the value that follows from measurements in five (listed by Devreese, arXiv:cond-mat/0004497) and was half of it in CuCl (whose measured phonon we took from memory), and holes, edges of d or f bands and compounds of Pb, Bi or Po weren't tested."}, "notes": ["Masses are in electron masses, at the polar phonons' energy from each band edge, and α is the Fröhlich coupling. The model leaves out short-range forces, which can trap a carrier whatever its α.", "The remaining notes are on the crystal's structure and ground state.", "The gap in r²SCAN is typically 20 to 30% too narrow, by our tests."], "structure": {"cell": {"a": 5.141, "b": 3.145, "c": 5.457, "beta": 90.33}, "sites": [["Ga", "1a", 0, 0, 0], ["Ga", "1a", 0.4956, 0, 0.6673], ["Ga", "1b", 0.4999, 0.5, 0.1746], ["Si", "1b", 0.9971, 0.5, 0.5007], ["C", "1a", 0.8829, 0, 0.6503], ["N", "1a", 0.3805, 0, 0.0061], ["N", "1b", 0.3446, 0.5, 0.5006], ["N", "1b", 0.8839, 0.5, 0.1908]], "relaxed_in": "r²SCAN", "starting_structure": "a calculated one from the Open Quantum Materials Database"}, "values": {"electron_frohlich_coupling": 0.483, "electron_polaron_binding_meV": 46, "electron_polaron_mass_m_e": 0.29, "hole_frohlich_coupling": 0.96, "hole_polaron_binding_meV": 93, "hole_polaron_mass_m_e": 1.2, "mean_longitudinal_polar_phonon_meV": 95}, "ground_state": {"method": "r²SCAN", "program": "dft", "energy_above_hull_meV_per_atom": 52, "magnetic_order": "none"}, "notes_on_the_results": {"notes": ["ε∞ is 5.62 and ε₀ is 10.1, and 1/ε∞ − 1/ε₀, as a mean over directions, is 0.0786. The longitudinal polar modes that screen most lie between 75 and 110 meV.", "Electrons, at Γ: the conductivity mass is 0.27, and α uses ⟨√m⟩² = 0.26. Summed over the polar modes, α is 0.48, and with a mean phonon of 95 meV the length √(ħ/2mω) is 12.4 Å. The polaron is bound by 46.4 meV, and its mass is 0.29.", "Holes, at Γ: the conductivity mass is 0.99, and α uses ⟨√m⟩² = 1.0. Summed over the polar modes, α is 0.96, and with a mean phonon of 96 meV the length √(ħ/2mω) is 6.2 Å. The polaron is bound by 92.8 meV, and its mass is 1.2. With the band's anisotropy, the coupling adds to the polaron's mass, to first order, as α = 1.24 would in a round band. By direction and band, the masses run from about 0.27 to 2.2 or more, so one mass stands for them only roughly.", "Each band within 0.12 eV of an edge is calculated out to 0.4 Å⁻¹ from it, and interpolated smoothly between the calculated directions. The conductivity mass is from the carriers' mean squared speed in those bands, by Boltzmann's weights. Their kT is set to two fifths of the phonons' energy, so that a parabolic band's current would be carried at that energy.", "For the coupling and the range of masses, a band is taken as a parabola in each direction, which understates α and the polaron's mass where it flattens further out. Where it doesn't reach the phonons' energy, the parabola is fitted where it comes nearest to that, and is rough. In the coupling, a split-off band counts by its Boltzmann factor at 300 K, or is left out if it's over 0.04 eV away and flat in some direction. A polaron's mass is the conductivity mass times the factor that Feynman's whole solution gives for the ellipsoid that best fits its band."]}, "run_times": {"this_property": ["r²SCAN DFPT Γ-point phonons, permittivity and Born charges with their ground state (8 atoms, 90 k-points, further k-points of its own for the field's response): 92 s on 4 vCPUs (Intel Xeon Platinum 8175M).", "r²SCAN single point with band energies (8 atoms, 90 k-points, bands at 105 k-points): 11 s on 4 vCPUs (AMD EPYC).", "Together these used 6.9 vCPU-minutes."]}}